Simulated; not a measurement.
{"formula": "CaMg3Au", "space_group": "P2_1/m", "property": "plasma frequency and Fermi velocity", "method": {"name": "r²SCAN", "program": "The DFT code and BoltzTraP2 26.3.1", "known_error": "In our tests on 28 metals, its plasma frequencies missed the measured ones by 13% in the median and were mostly too high, most of all in the magnets Fe and FeSn, at 1.7 and 2.6 times the measured."}, "notes": ["BoltzTraP2 interpolated the bands from 4899 irreducible k-points. The sums over the Fermi surface are at 300 K, without spin–orbit coupling. The plasma frequency is Drude's, unscreened. All electrons are taken to have one mean free path λ, which isn't calculated. Correlations that make electrons heavier are left out."], "structure": {"cell": {"a": 5.714, "b": 5.963, "c": 7.478, "beta": 110.45}, "sites": [["Ca", "2e", 0.0932, 0.25, 0.3843], ["Mg", "2e", 0.0411, 0.25, 0.8919], ["Mg", "4f", 0.4919, 0.5016, 0.2033], ["Au", "2e", 0.6715, 0.25, 0.5396]], "relaxed_in": "r²SCAN", "starting_structure": "a calculated one from the Alexandria database"}, "values": {"plasma_frequency_eV": 4.75, "rms_fermi_velocity_1e5_m_per_s": 6.28, "resistivity_times_mean_free_path_1e-16_ohm_m2": 14.8, "lowest_plasma_frequency_eV": 4.09, "highest_plasma_frequency_eV": 5.73, "resistivity_times_mean_free_path_along_best_axis_1e-16_ohm_m2": 10.7, "resistivity_times_mean_free_path_along_worst_axis_1e-16_ohm_m2": 18.8}, "ground_state": {"method": "r²SCAN", "program": "dft", "energy_above_hull_meV_per_atom": 50, "magnetic_order": "none"}, "notes_on_the_results": {"notes": ["The plasma frequency is 5.73 eV at 4° from the normal to the ab plane, 4.25 along b and 4.09 at 4° from a, with a root mean square of 4.75. On their own k-mesh, these sums have 0.52 states per eV and atom at the Fermi level.", "The resistivity times λ is 10.7 × 10⁻¹⁶ Ω m² at 7° from the normal to the ab plane, 17.8 along b and 18.8 at 7° from a, with a harmonic mean of 14.8."]}, "run_times": {"this_property": ["r²SCAN single point with band energies, 11 runs (10 atoms, 200 k-points): from 11 s (bands at 320 k-points) to 40 s (bands at 1,633 k-points) on 16 vCPUs (AMD EPYC), summing to 4.2 min.", "BoltzTraP2, band interpolation and Boltzmann transport, 4 runs (10 atoms, 6 bands): from 6 s (104 irreducible k-points) to 15 s (1,744 irreducible k-points) on 4 vCPUs (Intel Xeon), summing to 34 s.", "BoltzTraP2, band interpolation and Boltzmann transport (10 atoms, 6 bands, 4,899 irreducible k-points): 61 s on 32 vCPUs (Intel Xeon).", "Together these used 1.7 vCPU-hours."]}}